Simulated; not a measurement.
{"formula": "FeNiRhGa", "space_group": "F-43m", "property": "magnetocrystalline anisotropy and orbital moments", "method": {"name": "r²SCAN with spin–orbit coupling, by second variation with a local stand-in for r²SCAN's exchange–correlation kernel in the spins' response", "program": "dft", "known_error": "We haven't tested its orbital moments against measurements."}, "notes": ["Orbital moments are means over a site's atoms, within atomic spheres, in second variation, and positive where parallel to the atom's spin.", "The finest k-mesh has 729 points, with 41 empty bands and a smearing of 0.1 eV.", "The remaining notes are on the crystal's structure and ground state.", "r²SCAN puts the magnetic metals Cr, Fe and Co too low in energy beside many of their compounds, so one that has been made can seem unstable, most of all where that element is among its competing phases.", "r²SCAN can give a metal moments that are too large, or that the real one lacks, and can choose the wrong order."], "structure": {"cell": {"a": 5.871}, "sites": [["Fe", "4a", 0, 0, 0], ["Ni", "4c", 0.25, 0.25, 0.25], ["Rh", "4d", 0.75, 0.75, 0.75], ["Ga", "4b", 0.5, 0.5, 0.5]], "relaxed_in": "r²SCAN", "starting_structure": "a calculated one from the Open Quantum Materials Database"}, "values": {"anisotropy_constant_MJ_per_m3": null, "spin_magnetisation_T": 0.94, "orbital_moments_μB": {"spins along a": {"Fe": 0.046, "Ni": 0.037, "Rh": 0.025}}}, "ground_state": {"method": "r²SCAN", "program": "dft", "energy_above_hull_meV_per_atom": 70, "magnetic_order": "ferromagnetic"}, "notes_on_the_results": {"notes": ["Spin–orbit coupling is added to the collinear state by second variation. In r²SCAN the spin moments within atomic spheres are Fe 3.24, Ni 0.48, Rh 0.50 μB.", "The crystal and its order are cubic, so to second order in the coupling no direction is favoured. The fourth-order constant that is left isn't calculated. In a metal it is usually some hundredths of a MJ/m³, but can be much more where an atom has a large orbital moment."]}, "run_times": {"this_property": ["r²SCAN single point with force-theorem magnetic anisotropy (4 atoms, 9×9×9 k-mesh, spin-polarised): 26 s on 4 vCPUs (AMD EPYC)."]}}